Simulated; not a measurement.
{"formula": "ZnFe5O8", "space_group": "F-43m", "property": "magnetic ground state among collinear orders", "method": {"name": "r²SCAN", "program": "dft", "known_error": "On oxides and halides that come out as metals without a U in our tests, it told rightly whether a magnet has a net moment or is an antiferromagnet in 25 of 44, and gave moments to 32 of 38 that have no magnetic order. Its competing phases and elements may have used any of our builds. Put on one zero, their energies agreed within 0.13 meV per atom in nine of ten, but about one magnetic run in fifty ended in another state."}, "notes": ["The moments are spins alone, and a site's is that within a sphere whose radius is about 0.4 of its atom's shortest bond.", "A label such as Fe1 counts that element's sites, in the structure's order.", "Without a U, r²SCAN can turn an insulating oxide or halide with moments into a metal.", "r²SCAN can give a metal moments that are too large, or that the real one lacks, and can choose the wrong order."], "caution": "Some of these results are doubtful; see the notes after them.", "structure": {"cell": {"a": 8.394}, "sites": [["Zn", "4a", 0, 0, 0], ["Fe", "4c", 0.25, 0.25, 0.25], ["Fe", "16e", 0.6261, 0.6261, 0.6261], ["O", "16e", 0.3804, 0.3804, 0.3804], ["O", "16e", 0.866, 0.866, 0.866]], "relaxed_in": "r²SCAN", "starting_structure": "a calculated one from the Materials Project"}, "values": {"magnetic_order": "ferrimagnetic", "kind_of_order_is_decided_in_this_method": true, "net_moment_μB_per_formula_unit": 14.0, "magnetisation_T": 1.1, "site_moments_μB": {"Zn": 0.04, "Fe1": -3.58, "Fe2": 3.78, "O1": 0.08, "O2": 0.32}, "spin_polarisation_at_fermi_level_percent": -100, "whole_band_gap_of_the_insulating_spin_eV": 1.5, "list_of_orders": [{"order": "the ground state's order (spins opposed in none of the Fe2–Fe2 pairs at 2.95 Å, none at 3.02 Å and all of the Fe1–Fe2 pairs at 3.51 Å)", "energy_meV_per_magnetic_atom": -151}, {"order": "spins opposed in half of the Fe2–Fe2 pairs at 2.95 Å, none at 3.02 Å and 3/4 of the Fe1–Fe2 pairs at 3.51 Å", "energy_meV_per_magnetic_atom": -113}, {"order": "spins opposed in none of the Fe2–Fe2 pairs at 2.95 Å, 2/3 at 3.02 Å and 2/3 of the Fe1–Fe2 pairs at 3.51 Å", "energy_meV_per_magnetic_atom": -104}, {"order": "parallel spins", "energy_meV_per_magnetic_atom": 0}]}, "measured": ["Measured on Zn0.5Fe2.5O4 (alloy, spinel, Fd-3m): saturation moment per atom 0.829 μB."], "ground_state": {"method": "r²SCAN", "program": "dft", "energy_above_hull_meV_per_atom": 14}, "notes_on_the_results": {"notes": ["By their coarse meshes of k-points, the list's energies can be several meV off.", "The polarisation is averaged over about 0.1 eV, and is negative since it favours the minority spin.", "Spins are parallel out to 2.99 Å, and opposed in all of the Fe1–Fe2 pairs at 3.48 Å.", "This is the lowest state found from 11 collinear starts. The list's distances and energies, per Fe, are from rougher runs with fewer k-points, on the structure relaxed from parallel spins. With the two compared states relaxed and with the full k-points, this state lies 165 meV per Fe below parallel spins. The list leaves out further states, from −85 up.", "The ground state's Fermi level lies about 0.5 eV above a gap of about 0.7 eV, with 1 electron between them for every 14 atoms. It is a half-metal, with its gap in the majority spin."]}}